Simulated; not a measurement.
{"formula": "Y2Ga2Ge", "space_group": "C2/m", "property": "orbital make-up of the electronic states", "method": {"name": "r²SCAN, with Löwdin's projections of the states", "program": "our DFT code", "known_error": "In our tests on 61 crystals, our DFT code and VASP agreed within 0.05 eV on a centre and 1 point on a share nine times in ten, but another choice of orbitals often changes a share by 10 to 60% of itself, and typically moves a centre by 0.1 eV, or by 0.3 for an early metal's d and 0.7 for a metal's p."}, "notes": ["Our DFT code projects the states on free atoms' orbitals, made orthogonal by Löwdin's method, and our own script averages over energy, so counts and shares are approximate.", "A shell's centre is the mean energy of the middle 80% of its filled states, over all its element's atoms, and its marks are the means around their 10% and 90% points. Its count includes its share of the bonds, so a formally empty shell has one too.", "Energies are from the Fermi level, and states are counted down to −17 eV. A shell may have gaps between its marks, so its centre is a mean and needn't be a level. Weight in a distant band can pull a mark far out, and the centre too.", "Densities of states are of both spins, and are converged to about 5%, except beside narrow peaks and in dips. Those at the Fermi level are averaged over about 0.1 eV, so beside a steep edge they take in its tail.", "The rest of the states lies in shells that aren't named, such as most elements' outer s, or in no orbital, as between the atoms. Most metals' empty p shells aren't projected on, so their neighbours' counts and shares take in part of that weight.", "The d shell of Y is wide enough to take in part of the neighbours' states, so its weight in the filled states and at the Fermi level can be too high."], "structure": {"cell": {"a": 10.944, "b": 4.125, "c": 10.837, "beta": 116.44}, "sites": [["Y", "4i", 0.0987, 0, 0.4015], ["Y", "4i", 0.293, 0, 0.8534], ["Ga", "4i", 0.0144, 0, 0.8984], ["Ga", "4i", 0.369, 0, 0.3908], ["Ge", "4i", 0.4233, 0, 0.1856]], "relaxed_in": "r²SCAN", "starting_structure": "a calculated one from the Alexandria database"}, "values": {"filled_shells": {"Y 4d": {"electrons_per_atom": 2.1, "centre_eV": -2.03, "lower_mark_eV": -7.0, "upper_mark_eV": -0.3}, "Ga 4s": {"electrons_per_atom": 1.1, "centre_eV": -6.82, "lower_mark_eV": -10.2, "upper_mark_eV": -3.1}, "Ga 4p": {"electrons_per_atom": 2.3, "centre_eV": -2.82, "lower_mark_eV": -7.8, "upper_mark_eV": -0.7}, "Ge 4s": {"electrons_per_atom": 1.2, "centre_eV": -9.34, "lower_mark_eV": -10.8, "upper_mark_eV": -4.7}, "Ge 4p": {"electrons_per_atom": 2.9, "centre_eV": -3.34, "lower_mark_eV": -7.1, "upper_mark_eV": -1.4}}, "states_at_the_fermi_level_per_eV_per_atom": 0.43, "mean_states_per_eV_per_atom_in_ranges_from_the_fermi_level": {"−1.5 to 0 eV": 0.51, "−0.3 to 0 eV": 0.52, "0 to 0.3 eV": 0.35, "0 to 1.5 eV": 0.4}, "shares_at_the_fermi_level_percent": {"Y 4d": 64, "Ga 4p": 23, "Ge 4p": 6, "Ga 4s": 2, "Ge 4s": 1, "the rest": 4}, "states_at_the_fermi_level_per_eV_per_atom_of_its_element": {"Y 4d": 0.69, "Ga 4s": 0.02, "Ga 4p": 0.25, "Ge 4s": 0.03, "Ge 4p": 0.13}}, "ground_state": {"method": "r²SCAN", "program": "our DFT code", "energy_above_hull_meV_per_atom": 100, "magnetic_order": "none"}, "notes_on_the_results": {"notes": ["Within 1.5 eV of the Fermi level the density of states, per eV and atom and averaged over about 0.1 eV, is highest (0.66) at −1.30 eV. Within 1.5 eV of the Fermi level it is lowest (0.27) at +0.90 eV."]}, "run_times": {"this_property": ["Our DFT code, r²SCAN single point with density of states (10 atoms, 10×10×10 k-mesh, 17×17×17 k-mesh for the density of states): 83 s on 16 vCPUs (AMD EPYC)."]}}